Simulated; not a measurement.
{"formula": "CaO2", "space_group": "C2/c", "property": "point defect", "of": {"defect": "Ca vacancy"}, "method": {"name": "r²SCAN supercell at one k-point, searched from several starting structures in PBEsol, corrected for its size, and set against HSE06's band edges", "program": "VASP 6.6.1, with our DFT code for the band edges and the permittivity, and pydefect 0.10.1 for the correction"}, "notes": ["Charges from +2 to −2 were calculated, in a supercell of 72 atoms whose images lie 10.6 Å apart. There, at one mean-value k-point, away from Γ, VASP relaxed 13 defect structures with PBEsol, and then, with r²SCAN, the best at each charge that the defect held. A relaxation stops, often at its first step in the second functional, once it is predicted to gain under 4 meV more in the first or 8 meV in the second, and that gain is counted. One that runs out of steps may have up to 50 meV left. The size correction (after Kumagai and Oba) uses a static permittivity of 7.7 to 9.2 by axis.", "Two or more of the vacancy's holes can bond the anions around it in many ways, and the search began from few of those. In our tests on cations' vacancies a wider one lowered some states by over 1 eV, and changed the stable charges of 25 of 38, mostly by adding a positive one low in the gap. So at the charges that hold that many holes the energy may be too high, and a stable charge or a level may be missing or wrong.", "The remaining notes are on the crystal's structure and ground state.", "The gap in r²SCAN is typically 20 to 30% too narrow, by our tests."], "caution": "Some of these results are doubtful; see the notes after them.", "structure": {"cell": {"a": 6.768, "b": 3.636, "c": 6.995, "beta": 118.15}, "sites": [["Ca", "4e", 0, 0.1422, 0.25], ["O", "8f", 0.2434, 0.1434, 0.0879]], "relaxed_in": "r²SCAN", "starting_structure": "a calculated one from the Open Quantum Materials Database"}, "values": {"host_band_gap_eV": 5.17, "stable_charges": [1, 0, -1, -2], "further_charges_may_be_stable": true, "transition_levels": [{"charges": "+1/0", "above_valence_band_eV": 0.63, "below_conduction_band_eV": 4.54}, {"charges": "0/-1", "above_valence_band_eV": 1.18, "below_conduction_band_eV": 3.99}, {"charges": "-1/-2", "above_valence_band_eV": 1.52, "below_conduction_band_eV": 3.65}], "formation_energy_with_fermi_level_at_valence_band_top_eV": {"+1": 1.62, "0": 2.26, "-1": 3.44, "-2": 4.96}, "formation_energy_with_fermi_level_in_mid_gap_eV": -0.21, "growth_for_these_energies": {"chemical_potentials_from_elements_at_0_K_eV": {"Ca": -6.4}, "in_equilibrium_with": ["solid CaO from the Materials Project"]}, "unpaired_electrons": {"+1": 3, "0": 2, "-1": 1, "-2": 0}}, "ground_state": {"method": "r²SCAN", "program": "our DFT code", "energy_above_hull_meV_per_atom": 0, "magnetic_order": "none"}, "notes_on_the_results": {"notes": ["Aligned by the mean electrostatic potential, HSE06's valence-band top lies 0.82 eV below r²SCAN's, and its conduction-band bottom 0.77 eV above r²SCAN's, whose gap is 3.57 eV with the supercell's settings. Unless it is said below, a deep level stays put while those edges move, so its depth changes by that edge's shift.", "At a charge of 0, with two unpaired electrons and 78% of the atoms' spin on four O, its 8 nearest O (at first 2.40 Å away) move by up to 0.4 Å outwards. At a charge of −1, with one unpaired electron and 64% of the atoms' spin on four O, its 8 nearest O (at first 2.40 Å away) move by 0.1 to 0.4 Å outwards. At a charge of +1, with three unpaired electrons and 61% of the atoms' spin on five O, its 8 nearest O (at first 2.40 Å away) move by up to 0.3 Å outwards. At a charge of −2, its 8 nearest O (at first 2.40 Å away) move by 0.1 to 0.5 Å outwards.", "By these energies the crystal can't form from O₂ at 1000 K and 1 bar (−1.10 eV for O), so the growth that needs the least of that gas is taken, whether or not it is the best.", "The following capture's numbers are only for information, and aren't settled, since its level may in truth be shallow. At a charge of −1 the defect can capture an electron from the conduction-band bottom, which frees 3.65 eV. The atoms then move, by 1.4 amu^½ Å in mass-weighted distance, and give 0.72 eV to phonons, so the emission peaks at 2.94 eV. Of that relaxation, 0.39 eV is the correction for the cell's size, mostly for the ions' polarisation beyond it. The motion and its forces are only those within the cell. By the forces that set off that motion, the phonons' mean energy is 72 meV, and so the Huang–Rhys factor is 9.9. That makes the band 0.54 eV wide at half its height in the cold, and 0.57 eV at 300 K. The two states' parabolas cross 3.0 eV up, which is the classical barrier to capture without light. Any error in HSE06's gap passes into these energies.", "These numbers aren't settled, and are only for information. With the Fermi level at the valence-band top, the formation energy came out at 3.55 eV at a charge of +2.", "With the Fermi level less than 2.69 eV below the conduction-band bottom its energy is below zero, so it would form until it had pushed the Fermi level back.", "The level (+1/0) lies inside r²SCAN's own valence band, and would leave the gap if it moved with that edge to HSE06's. The depth of the level (−1/−2) is nearly all the valence-band top's move to HSE06's and the size correction, so it may in truth be shallow. By this method, the last hole at a charge of +1 is bound hardly more deeply, if at all, than one that traps itself in the perfect crystal, which gains 0.79 eV with its self-interaction avoided. So it may belong or pass to the host, and that charge may not be stable. Each charge's spin was chosen at a k-point that splits degenerate levels, and in PBEsol unless another came close there, so a higher one may be the true one. HSE06 often makes so wide a gap too narrow, by a few tenths of an eV or, in the widest, by over 2 eV, so levels may lie further from one edge or both than is given, and one just inside the true gap may be missed. The edges' error also passes into the formation energies of charged states, and of those with a shallow or localised carrier.", "Another form of this crystal is 4 meV per atom lower, so this one may be unstable to a distortion that this supercell can't hold."], "on_the_method": {"known_error": "This sort of defect wasn't checked systematically, but donors' levels deeper than 0.1 eV were 0.4 eV from measured ones on average, and anion vacancies' 0.6 eV; formation energies were 0.5 eV off for Schottky and Frenkel pairs, nearly all in halides, and a like calculation of neutral oxygen vacancies was 0.8 eV off."}}, "run_times": {"this_property": ["Our DFT code, r²SCAN single point (6 atoms, 128 k-points): 6 s on 4 vCPUs (AMD EPYC).", "Our DFT code, HSE06 single point with band energies (6 atoms, 64 k-points, bands at 2 k-points): 16 s on 16 vCPUs (AMD EPYC).", "Our DFT code, r²SCAN single point with band energies (6 atoms, 256 k-points, bands at 4 k-points): 6 s on 4 vCPUs (AMD EPYC).", "Our DFT code, r²SCAN DFPT Γ-point phonons, permittivity and Born charges with their ground state (6 atoms, 128 k-points, further k-points of its own for the field's response): 12 s on 16 vCPUs (AMD EPYC).", "pydefect, finite-size charge corrections, 16 runs: 2 to 3 s each on 4 vCPUs, summing to 37 s.", "Its runs, timed or not, include those on the perfect crystal, and any on an element, but not those behind its hull of competing phases."]}}